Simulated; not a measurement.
{"formula": "PdZn", "space_group": "Pm-3m", "property": "Bader charges", "method": {"name": "r²SCAN, with Bader's analysis of the density", "program": "our DFT code", "known_error": "In our tests on over 100 crystals, our DFT code's and VASP's mean charges of an element differed by 0.01 e in the median, and by about 0.3 e at most, in perchlorates, where our DFT code's match a calculation with all the electrons."}, "notes": ["A Bader charge is not an oxidation state: in a salt it's usually smaller, and in an alloy it also counts how the atoms share the space.", "Our own script averages the atoms' charges, and gives any maximum of the density on a bond between two like atoms of a non-metal or metalloid to those atoms.", "Electrons between the atoms, as in an electride, count as an atom's unless the density has a maximum there."], "caution": "The crystal's structure or ground state is in some doubt; see the notes after the results.", "values": {"mean_charges_e": {"Pd": -0.48, "Zn": 0.48}, "mean_basin_volumes_Å3": {"Pd": 16.7, "Zn": 11.2}}, "structure": {"cell": {"a": 3.031}, "sites": [["Pd", "1a", 0, 0, 0], ["Zn", "1b", 0.5, 0.5, 0.5]], "relaxed_in": "r²SCAN", "starting_structure": "a calculated one from the Alexandria database"}, "ground_state": {"method": "r²SCAN", "program": "our DFT code", "energy_above_hull_meV_per_atom": 11, "magnetic_order": "none"}, "notes_on_the_results": {"notes": ["The remaining notes are on the crystal's structure and ground state.", "The crystal lies 11 meV per atom above another structure of this formula, a measured one (COD 1538775) in space group P4/mmm."]}, "run_times": {"this_property": ["Our DFT code, r²SCAN single point with Bader charges (2 atoms, 8,788 k-points): 4 s on 4 vCPUs (AMD EPYC)."]}}